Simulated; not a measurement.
{"formula": "Ca2Ni3RhSn4", "space_group": "P-4m2", "property": "plasma frequency and Fermi velocity", "method": {"name": "r²SCAN", "program": "The DFT code and BoltzTraP2 26.3.1", "known_error": "In our tests on 28 metals, its plasma frequencies missed the measured ones by 13% in the median and were mostly too high, most of all in the magnets Fe and FeSn, at 1.7 and 2.6 times the measured."}, "notes": ["BoltzTraP2 interpolated the bands from 252 irreducible k-points. The sums over the Fermi surface are at 300 K, without spin–orbit coupling. The plasma frequency is Drude's, unscreened. All electrons are taken to have one mean free path λ, which isn't calculated. Correlations that make electrons heavier are left out.", "These are the figures of the magnetic order that is given, and can change much with that order."], "caution": "The crystal's structure or ground state is in some doubt; see the notes after the results.", "values": {"plasma_frequency_eV": 4.35, "rms_fermi_velocity_1e5_m_per_s": 5.54, "resistivity_times_mean_free_path_1e-16_ohm_m2": 15.1, "lowest_plasma_frequency_eV": 3.32, "highest_plasma_frequency_eV": 4.78, "resistivity_times_mean_free_path_along_best_axis_1e-16_ohm_m2": 11.9, "resistivity_times_mean_free_path_along_worst_axis_1e-16_ohm_m2": 31.3, "spin_polarisation_of_current_percent": 11}, "structure": {"cell": {"a": 4.346, "c": 10.578}, "sites": [["Ca", "2g", 0, 0.5, 0.2474], ["Ni", "1a", 0, 0, 0], ["Ni", "2g", 0, 0.5, 0.6302], ["Rh", "1b", 0.5, 0.5, 0], ["Sn", "1c", 0.5, 0.5, 0.5], ["Sn", "1d", 0, 0, 0.5], ["Sn", "2g", 0, 0.5, 0.867]], "relaxed_in": "r²SCAN", "starting_structure": "a calculated one from the Alexandria database"}, "ground_state": {"method": "r²SCAN", "program": "dft", "energy_above_hull_meV_per_atom": 37, "magnetic_order": "ferromagnetic", "kind_of_order_is_decided_in_this_method": false}, "notes_on_the_results": {"notes": ["The plasma frequency is 4.78 eV in the ab plane and 3.32 along c, with a root mean square of 4.35.", "The resistivity times λ is 11.9 × 10⁻¹⁶ Ω m² in the ab plane and 31.3 along c, with a harmonic mean of 15.1.", "The mean plasma frequency is 3.23 eV for the majority spin and 2.91 eV for the minority spin, which add in squares. In these sums the two spins have 0.26 and 0.21 states per eV and atom, with root-mean-square velocities of 5.57 and 5.51 × 10⁵ m/s. With one relaxation time, the current's spin polarisation is 11%, in favour of the majority spin.", "The remaining notes are on the crystal's structure and ground state.", "The magnetic order is undecided, since the lowest states are too close to rank with confidence. DFT often gives a metal weak moments that the real one lacks, so this one's may not be real."]}, "run_times": {"this_property": ["r²SCAN single point with band energies, 5 runs (10 atoms, 512 k-points, spin-polarised): from 32 s (bands at 50 k-points) to 1.8 min (bands at 320 k-points) on 16 vCPUs (AMD EPYC), summing to 5.4 min.", "BoltzTraP2, band interpolation and Boltzmann transport, 3 runs (10 atoms, 17 bands): from 7 s (50 irreducible k-points) to 10 s (252 irreducible k-points) on 4 vCPUs (AMD EPYC), summing to 25 s.", "Together these used 88 vCPU-minutes."]}}